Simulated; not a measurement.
{"formula": "W2MoTe4Se2", "space_group": "P3m1", "property": "piezoelectric response", "method": {"name": "r²SCAN+rVV10, from the Berry phases and stresses of strained cells, the Born charges and the vibrations at Γ, at 0 K, with the response to a field in r²SCAN", "program": "dft", "known_error": "In our tests of r²SCAN on three crystals like wurtzite, d₃₃ was 2 to 20% from the measured one, and a soft crystal's coefficients, or those whose electrons' and atoms' parts largely cancel, can be much further off."}, "notes": ["The coefficients are the independent ones of one domain, in Voigt's notation, with x along a and y in the plane of a and b. e is for a held strain, and d for a free crystal. Both change sign in the inverted crystal.", "The values leave out spin–orbit coupling.", "The remaining notes are on the crystal's structure and ground state.", "The ground state's two gaps alone don't show whether spin–orbit coupling has inverted the bands.", "With spin–orbit coupling a gap in r²SCAN+rVV10 is usually too narrow, unless the bands are inverted, so it needn't be nearer the real one than the gap without."], "caution": "Some of these results are doubtful; see the notes after them.", "values": {"largest_longitudinal_e_C_per_m2": null, "largest_longitudinal_d_pC_per_N": null, "largest_shear_d_pC_per_N": null, "size_of_hydrostatic_d_pC_per_N": null, "largest_longitudinal_g_mV_m_per_N": null, "largest_thickness_coupling_k2_percent": null, "largest_shear_thickness_coupling_k2_percent": null, "largest_clamped_film_e31f_C_per_m2": null, "largest_harvesting_figure_GPa": null, "e_C_per_m2": null, "d_pC_per_N": null}, "structure": {"cell": {"a": 3.451, "c": 21.482}, "sites": [["W", "1a", 0, 0, 0], ["W", "1a", 0, 0, 0.3481], ["Mo", "1b", "1/3", "2/3", 0.6654], ["Te", "1a", 0, 0, 0.5803], ["Te", "1a", 0, 0, 0.7505], ["Te", "1b", "1/3", "2/3", 0.0854], ["Te", "1b", "1/3", "2/3", 0.9146], ["Se", "1b", "1/3", "2/3", 0.2729], ["Se", "1b", "1/3", "2/3", 0.4233]], "relaxed_in": "r²SCAN+rVV10", "starting_structure": "a calculated one from the Alexandria database"}, "ground_state": {"method": "r²SCAN+rVV10", "program": "dft", "energy_above_hull_meV_per_atom": 52, "magnetic_order": "none"}, "notes_on_the_results": {"notes": ["Those differ slightly, which adds to the error of any difference between the runs, and can by itself fail a check.", "No reliable coefficients were found. With the atoms free, the lowest eigenvalue of the elastic constants, which counts a shear's constant twice, is −152.2 GPa, and still −12.4 GPa with the vibrations and strains stiffened by their likely error, so in this method the structure is mechanically unstable. The lowest eigenvalue belongs to the strain ε₄, with x along a and y in the plane of a and b. What the strained cells gave in r²SCAN+rVV10 follows. Those numbers are for a cell that is held in this shape, and don't count as results. Elastic constants, with the atoms free and no field: C₁₁ = 151, C₁₂ = 30.5, C₁₃ = 8.8, C₃₃ = 40.0, C₄₄ = −76.1 and C₁₄ = −0.7 GPa. Piezoelectric stress coefficients, with x along a and y in the plane of a and b: e₁₅ = 0.02, e₂₂ = −0.05, e₃₁ = 0.00 and e₃₃ = 0.00 C/m².", "The lowest vibration at Γ, at 6 cm⁻¹, is too near zero to tell whether the crystal would distort.", "The remaining notes are on the crystal's structure and ground state.", "In r²SCAN+rVV10, a gap as narrow as this crystal's is often half the real one, or less."]}, "run_times": {"this_property": ["r²SCAN+rVV10 finite-difference Γ-point phonons with their ground state (9 atoms, 225 k-points): 1.9 min on 16 vCPUs (AMD EPYC).", "r²SCAN DFPT permittivity and Born charges with their ground state (9 atoms, 225 k-points, further k-points of its own for the field's response): 67 s on 16 vCPUs (AMD EPYC).", "r²SCAN+rVV10 single point with Berry-phase polarisation, 4 runs (9 atoms, 507 k-points): 13 to 26 s each on 16 vCPUs (AMD EPYC), summing to 84 s.", "r²SCAN+rVV10 single point with Berry-phase polarisation (9 atoms, 507 k-points): 2.2 min on 16 vCPUs (AMD EPYC).", "Together these used 1.8 vCPU-hours."]}}